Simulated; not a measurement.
{"formula": "Ni2ScAsO6", "space_group": "R3", "property": "relaxed structure and formation energy", "method": {"name": "r²SCAN+U (U = 2.4 eV on Ni)", "program": "dft", "known_error": "On oxides and halides with a U in our tests, it missed measured formation enthalpies by 0.03 eV per atom and volumes by 1% on average. Its competing phases and elements may have used one too. Put on one zero, their energies agreed within 0.13 meV per atom in nine of ten, but about one magnetic run in fifty ended in another state."}, "notes": ["A learned potential took the relaxation's first steps, and DFT finished it. No distortion of lower symmetry was looked for, except any that an order of spins or orbitals brings, so the crystal may be unstable against one.", "The hull is built from a list of measured and predicted phases of these elements, in the same method. Most of those were relaxed by a learned potential and then loosely by DFT, which in a few left the potential's cell as it was.", "The energies of the metals with a U, and of O₂, F₂ and Cl₂, each have a shift that is fitted to measured formation enthalpies.", "A label such as Ni1 counts that element's sites, in the structure's order.", "Our list of phases has no other structure of this formula, so none was compared.", "In our tests on oxides of divalent Mn or Ni, the gap in r²SCAN with a U was mostly too narrow, by up to 1.8 eV.", "r²SCAN+U can choose the wrong magnetic order, or give one to a crystal that really has none."], "values": {"formation_energy_eV_per_atom": -1.995, "energy_above_hull_meV_per_atom": 44, "band_gap_eV": 3.44, "gap_is_direct": false, "least_direct_gap_eV": 3.69, "density_g_per_cm3": 5.49, "volume_Å3_per_atom": 10.09, "magnetic_order": "ferrimagnetic", "kind_of_order_is_decided_in_this_method": true, "net_moment_μB_per_formula_unit": 0.0, "dimensions_of_bonding": 3, "is_polar": true, "nearest_neighbours_Å": {"As–O": 1.82, "Ni–O": 2.02, "Sc–O": 2.03}, "neighbours": {"Ni1": "6 O (3 at 2.02 and 3 at 2.09 Å) [NiO₆ octahedron, angles 77 to 104°]", "Ni2": "6 O (3 at 2.06 and 3 at 2.11 Å) [NiO₆ octahedron, angles 72 to 103°]", "Sc": "6 O (3 at 2.03 and 3 at 2.21 Å) [ScO₆ octahedron, angles 80 to 100°]", "As": "6 O (3 at 1.82 and 3 at 1.89 Å) [AsO₆ octahedron, angles 83 to 97°]", "O1": "1 As at 1.82 Å, 2 Ni at 2.06 and 2.09 Å and 1 Sc at 2.21 Å", "O2": "1 As at 1.89 Å, 2 Ni at 2.02 and 2.11 Å and 1 Sc at 2.03 Å"}, "shortest_distances_of_other_pairs_Å": {"Ni–Sc": 2.78, "Ni–Ni": 3.64}, "lowest_mixture_of_other_formulas": [{"formula": "Ni17O4(AsO6)2(AsO4)4", "space_group": "P2_1/c", "share_of_atoms": 0.647, "formation_energy_eV_per_atom": -1.373, "structure_is_from": "the Materials Project"}, {"formula": "Sc2O3", "space_group": "Ia-3", "share_of_atoms": 0.176, "formation_energy_eV_per_atom": -3.946, "structure_is_from": "the Materials Project"}, {"formula": "ScAsO4", "space_group": "I4_1/amd", "share_of_atoms": 0.176, "formation_energy_eV_per_atom": -2.57, "structure_is_from": "the Materials Project"}], "energy_above_that_mixture_meV_per_atom": 44}, "structure": {"cell": {"a": 5.05, "c": 13.698}, "sites": [["Ni", "3a", 0, 0, 0], ["Ni", "3a", 0, 0, 0.4927], ["Sc", "3a", 0, 0, 0.2032], ["As", "3a", 0, 0, 0.6944], ["O", "9b", 0.0091, 0.3726, 0.4281], ["O", "9b", 0.0506, 0.6727, 0.2722]], "relaxed_in": "r²SCAN+U (U = 2.4 eV on Ni)", "before_relaxation": {"source": "a calculated one from the Alexandria database", "space_group": "R3", "cell": {"a": 5.106, "c": 13.824}, "sites": [["Ni", "3a", 0, 0, 0], ["Ni", "3a", 0, 0, 0.493], ["Sc", "3a", 0, 0, 0.2046], ["As", "3a", 0, 0, 0.6956], ["O", "9b", 0.0066, 0.3715, 0.4296], ["O", "9b", 0.0502, 0.6737, 0.2729]]}}, "notes_on_the_results": {"notes": ["Through its 6 O, Ni1 shares a face with 1 Sc, edges with 3 As, and corners with 6 Ni (Ni–O–Ni 123 to 131°) and 3 Sc. Through its 6 O, Ni2 shares a face with 1 As, edges with 3 Sc, and corners with 6 Ni (Ni–O–Ni 123 to 131°) and 3 As. Through its 6 O, Sc shares a face with 1 Ni, edges with 3 Ni, and corners with 3 Ni and 6 As. Through its 6 O, As shares a face with 1 Ni, edges with 3 Ni, and corners with 3 Ni and 6 Sc.", "The formation energy is relative to Ni's fitted energy, hcp Sc (ferromagnetic in r²SCAN, unlike the real metal; the moments lower that metal by about 40 meV per Sc atom), black As (not its usual form) and O₂'s fitted energy.", "Its opposed Ni moments are equal, as in an antiferromagnet, and it counts as ferrimagnetic only because no symmetry relates their sites.", "Occupations of the d shells' natural orbitals, out of 1 for each spin, with U = 2.4 eV on Ni: Ni1, majority 1.00 × 2, 0.99 × 3 and minority 0.99 × 3, 0.16 × 2; Ni2, majority 1.00 × 2, 0.99 × 3 and minority 0.99 × 3, 0.15 × 2.", "The band gap is indirect, from a point near k = (0, 0, 0.22) to the zone-boundary point k = (0, 0.5, 1). Both edges of the gap belong to the spin of the positive moments. The least direct gap within one spin lies at a point near k = (0.14, 0.37, 0.83). Here k is in the reciprocal axes of the conventional cell."]}, "run_times": {"relaxation_and_ground_state": ["The learned potential PET-OMat, first guess at the structure, which DFT may not use (10 atoms): 8 s on 4 vCPUs (AMD EPYC).", "r²SCAN+U single point, 8 runs: from 10 s (10 atoms, 98 k-points, light settings) to 19 s (20 atoms, 49 k-points, spin-polarised, light settings) on 4 vCPUs (AMD EPYC), summing to 2.0 min.", "r²SCAN+U single point, 8 runs (spin-polarised): from 12 s (20 atoms, 54 k-points, light settings) to 20 s (20 atoms, 256 k-points) on 16 vCPUs (AMD EPYC), summing to 2.0 min.", "r²SCAN+U relaxation, 3 runs (spin-polarised, 5 steps): from 9 s (10 atoms, 98 k-points) to 13 s (20 atoms, 49 k-points) on 16 vCPUs (AMD EPYC), summing to 32 s.", "r²SCAN+U single point with band energies, 3 runs (10 atoms, 8×8×8 k-mesh, spin-polarised): from 12 s (bands at 7 k-points) to 22 s (bands at 90 k-points) on 16 vCPUs (AMD EPYC), summing to 49 s.", "Together these used 62 vCPU-minutes."]}}